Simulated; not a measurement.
{"formula": "Ba6Ca3Mg", "space_group": "P2_1/m", "property": "orbital make-up of the electronic states", "method": {"name": "r²SCAN, with Löwdin's projections of the states", "program": "our DFT code", "known_error": "In our tests on 61 crystals, our DFT code and VASP agreed within 0.05 eV on a centre and 1 point on a share nine times in ten, but another choice of orbitals often changes a share by 10 to 60% of itself, and typically moves a centre by 0.1 eV, or by 0.3 for an early metal's d and 0.7 for a metal's p."}, "notes": ["Our DFT code projects the states on free atoms' orbitals, made orthogonal by Löwdin's method, and our own script averages over energy, so counts and shares are approximate."], "caution": "Some of these results are doubtful; see the notes after them.", "structure": {"cell": {"a": 11.35, "b": 6.812, "c": 15.023, "beta": 111.53}, "sites": [["Ba", "2e", 0.0255, 0.25, 0.4216], ["Ba", "2e", 0.2676, 0.25, 0.0085], ["Ba", "2e", 0.3458, 0.25, 0.3335], ["Ba", "2e", 0.417, 0.25, 0.6425], ["Ba", "2e", 0.6422, 0.25, 0.191], ["Ba", "2e", 0.8269, 0.25, 0.8389], ["Ca", "2e", 0.1024, 0.25, 0.7245], ["Ca", "2e", 0.733, 0.25, 0.5303], ["Ca", "2e", 0.9616, 0.25, 0.1285], ["Mg", "2e", 0.5399, 0.25, 0.9143]], "relaxed_in": "r²SCAN", "starting_structure": "a calculated one from the Alexandria database"}, "values": {"filled_shells": null, "shares_at_the_fermi_level_percent": null}, "ground_state": {"method": "r²SCAN", "program": "our DFT code", "energy_above_hull_meV_per_atom": 12, "magnetic_order": "ferrimagnetic"}, "notes_on_the_results": {"notes": ["A run for this analysis departs from the ground state's: a moment differs by 0.20 μB. So one of the two isn't converged, or they are in different states. For that reason its figures, which follow, don't count as the crystal's values. Filled states per atom, of the shells that this analysis covers, with their centre, and in brackets their mean energies around the 10% and the 90% mark: Ba 5p, 6.0 electrons at −14.53 eV (−14.72 to −14.39). Energies are from the Fermi level, and states are counted down to −17 eV. A shell may have gaps between its marks, and a little weight in a distant band can pull either one far out.", "A run for this analysis departs from the ground state's: a moment differs by 0.20 μB. So one of the two isn't converged, or they are in different states. For that reason its figures, which follow, don't count as the crystal's values. States at the Fermi level, per eV and per atom of each element: Ba 5d 0.673 and Ca 3d 0.327. So the states there are 60% Ba 5d, 15% Ca 3d and 25% in other orbitals. The d shells of Ba and Ca are wide enough to take in part of their neighbours' states, so their shares can be too high. All the states, of both spins, per eV and atom: 0.668 at the Fermi level. Below it they average 1.014 over 0.3 eV and 0.921 over 1.5 eV, and above it 0.783 and 1.449. Within 1.5 eV of the Fermi level, and averaged over about 0.1 eV, that density is highest (2.12) at the upper end of that range. It is lowest (0.48) at the lower end of that range.", "The remaining notes are on the crystal's structure and ground state.", "DFT often gives a metal weak moments that the real one lacks, so this one's may not be real."]}, "run_times": {"this_property": ["Our DFT code, r²SCAN single point with density of states, 6 runs (20 atoms, 350-point k-mesh for the density of states, spin-polarised): from 7.6 min (60 k-points) to 37 min (160 k-points) on 32 vCPUs (AMD EPYC), summing to 1.8 h.", "Our DFT code, r²SCAN single point with density of states, with its SCF unconverged, 2 runs (20 atoms, 60 k-points, 350-point k-mesh for the density of states, spin-polarised): 7.0 to 7.8 min each on 16 vCPUs (AMD EPYC).", "Together these used 60 vCPU-hours.", "Of these, the runs added for the analysis of the shells (methods run: r²SCAN) used 27 vCPU-hours.", "Of these, the runs added for the analysis of the Fermi level (methods run: r²SCAN) used 33 vCPU-hours.", "A calculation may also rest on runs that weren't added for it."]}}